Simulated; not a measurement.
{"formula": "La2RhZn5", "space_group": "Cmcm", "property": "orbital make-up of the electronic states", "method": {"name": "r²SCAN, with Löwdin's projections of the states", "program": "our DFT code", "known_error": "In our tests on 61 crystals, our DFT code and VASP agreed within 0.05 eV on a centre and 1 point on a share nine times in ten, but another choice of orbitals often changes a share by 10 to 60% of itself, and typically moves a centre by 0.1 eV, or by 0.3 for an early metal's d and 0.7 for a metal's p."}, "notes": ["Our DFT code projects the states on free atoms' orbitals, made orthogonal by Löwdin's method, and our own script averages over energy, so counts and shares are approximate.", "A shell's centre is the mean energy of the middle 80% of its filled states, over all its element's atoms, and its marks are the means around their 10% and 90% points. Its count includes its share of the bonds, so a formally empty shell has one too.", "In our tests against measurement (in arXiv:1505.05245 and arXiv:2007.11150), r²SCAN put the d states of Zn and Cd 1.6 to 3.2 eV too high.", "Energies are from the Fermi level, and states are counted down to −12 eV, or −17 for La 5d and Zn 3d. A shell may have gaps between its marks, so its centre is a mean and needn't be a level. Weight in a distant band can pull a mark far out, and the centre too.", "Densities of states are of both spins, and are converged to about 5%, except beside narrow peaks and in dips. Those at the Fermi level are averaged over about 0.1 eV, so beside a steep edge they take in its tail.", "The d shell of La is wide enough to take in part of the neighbours' states, so its weight in the filled states and at the Fermi level can be too high.", "The f shell of La is empty in the free atom, so its count is mixed in from other states, and its weight in the filled states and at the Fermi level depends much on the projection."], "caution": "Some of these results are doubtful; see the notes after them.", "structure": {"cell": {"a": 4.326, "b": 16.317, "c": 9.08}, "sites": [["La", "4a", 0, 0, 0], ["La", "4c", 0, 0.1885, 0.25], ["Rh", "4c", 0, 0.5587, 0.25], ["Zn", "4c", 0, 0.4025, 0.25], ["Zn", "8f", 0, 0.1891, 0.6123], ["Zn", "8f", 0, 0.3478, 0.5137]], "relaxed_in": "r²SCAN", "starting_structure": "a calculated one from the Alexandria database"}, "values": {"filled_shells": {"La 5d": {"electrons_per_atom": 2.6, "centre_eV": -2.13, "lower_mark_eV": -5.7, "upper_mark_eV": -0.3}, "La 4f": {"electrons_per_atom": 0.2, "centre_eV": -1.42, "lower_mark_eV": -4.2, "upper_mark_eV": -0.2}, "Rh 4d": {"electrons_per_atom": 8.5, "centre_eV": -2.03, "lower_mark_eV": -2.9, "upper_mark_eV": -1.1}, "Zn 3d": {"electrons_per_atom": 10.0, "centre_eV": -7.36, "lower_mark_eV": -7.9, "upper_mark_eV": -6.9}}, "states_at_the_fermi_level_per_eV_per_atom": 0.61, "mean_states_per_eV_per_atom_in_ranges_from_the_fermi_level": {"−1.5 to 0 eV": 0.52, "−0.3 to 0 eV": 0.6, "0 to 0.3 eV": 0.58, "0 to 1.5 eV": 0.53}, "shares_at_the_fermi_level_percent": {"La 5d": 43, "Rh 4d": 9, "La 4f": 5, "Zn 3d": 1, "the rest": 43}, "states_at_the_fermi_level_per_eV_per_atom_of_its_element": {"La 5d": 1.05, "La 4f": 0.11, "Rh 4d": 0.42, "Zn 3d": 0.009}}, "ground_state": {"method": "r²SCAN", "program": "our DFT code", "energy_above_hull_meV_per_atom": 67, "magnetic_order": "none"}, "notes_on_the_results": {"notes": ["Within 1.5 eV of the Fermi level the density of states, per eV and atom and averaged over about 0.1 eV, is highest (0.66) at the upper end of that range. Within 1.5 eV of the Fermi level it is lowest (0.34) at −1.30 eV.", "The rest of the states lies in shells that aren't named, such as most elements' outer s, or in no orbital, as between the atoms. At the Fermi level it is so large that the named shells are a poor description. Most metals' empty p shells aren't projected on, so their neighbours' counts and shares take in part of that weight."]}, "run_times": {"this_property": ["Our DFT code, r²SCAN single point with density of states (16 atoms, 324 k-points, 2,048-point k-mesh for the density of states): 2.9 min on 16 vCPUs (Intel Xeon)."]}}